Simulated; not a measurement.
{"film": "amorphous Ga₂O₃", "defect": "one added H", "series": "Added H atoms in amorphous Ga₂O₃, from site to site", "method": "Plane-wave PAW DFT in our DFT code, at the one k-point (¼, ¼, ¼) and at the film's own fixed lattice. r²SCAN found the structures, with the middle of a smooth cutoff at 330 eV in the searches and then at 540 eV. HSE06, DD-PBE0 and HISS are single points at those structures, at 510 eV. DD-PBE0 has 1/ε∞ = 0.307 of exact exchange, by the film's calculated ε∞, and HISS is a double range-separated hybrid. An even number of electrons was relaxed without spin, and then tested for a lower magnetic state in r²SCAN, but in the hybrids only at saddles with a narrow gap. \"HSE06, relaxed\" is no single point, but has each structure converged again in HSE06. At each charge DFT relaxed starting structures about the site, and for a full shell that stayed there a learned potential proposed more. The lowest form at the site was taken, which needn't be the lowest in the cell. Where hops were searched, it then settled, step by step, into any lower minimum that it reaches with its electrons kept, either over less than 0.2 eV or, if that minimum is no hop away, by a way no higher than its lowest hop. Values are for the settled form unless they say otherwise. H was searched throughout one sphere, of radius 3.5 Å about an O, so its forms lie at different places. At +1 it's a hydroxyl. At −1 it was searched as H⁻ on metal, and separately as a hydroxyl beside two electrons that metals trap within 4.2 Å of the H, and a level takes the lower of those in each method unless it says otherwise. That second search mostly began by drawing two metals together as the O between them made way. It had no learned potential, hops or settling, so how fast its form arises is unknown, and charge 0 wasn't started from it. A formation energy has the Fermi level at the conduction edge, counts O from ½O₂ and H from ½H₂ at rest, and has Kumagai and Oba's correction for a charge's images. A level (q/q′) is the Fermi level at which those charges tie. Levels are counted from the same method's conduction edge in the perfect cell, with its atoms at rest, so a negative one is in the gap and a positive one in the band. That edge is at Γ, from a 2×2×2 mesh. Electrons that spread over more than a quarter of the atoms are the band's, and give no value. Atoms' shares and charges, lengths and harmonic wavenumbers are r²SCAN's. A free energy adds the ideal gas and three modes for each atom that comes or goes, and no other change in the film's vibrations or edges. To see whether the glass itself had relaxed, each full shell's form was undone, with any missing O put back in the best of up to 25 holes. A form one hop away wasn't, and may include such a gain. It's the end of one of the lowest few hops, and others may end lower. In, Ga and Zn count as bonded to O within 2.65, 2.35 and 2.5 Å, and to H within 2.45, 2.2 and 2.25. A bond to O is broken or made if it passes that by 0.15 Å on both sides. Coordinates are in Å from the O, the vacant site, the H or the middle of two H.", "film's_making": "The film is modelled by 8 cubic, periodic and stoichiometric cells of 180 atoms, with no surface and no hydrogen of their own. A learned potential cooled each from a melt, at 10 K/ps from 1,900 to 700 K, at no pressure. r²SCAN relaxed the cells to zero pressure, though a cube keeps a shear stress of about 1 GPa, and aged them: it put a vacancy (neutral, and +2) or a proton at each O, or a hydride beside each metal atom, relaxed, undid that and relaxed again, and kept any form that was over 0.04 eV lower with no O–O or metal–metal bond. A wider search can still find lower ones. A sputtered or ALD film isn't made so, and its structure may differ.", "known_errors": "At 34 sites r²SCAN's search was repeated with twice the effort and another seed. Of their 60 forms, 49 kept their energy within 0.05 eV. Seven came out lower, by up to 0.4 eV (about 30% of r²SCAN's gap), and four higher, by up to 0.75. Forms in five compositions were relaxed again in cells eight times as large, in r²SCAN at the lower cutoff and with no new search. Some bare vacancies then gave their electrons to the band, and fell by 0.4 to 1.5 eV (30% of r²SCAN's gap or more), so the small cell can hold forms that a film wouldn't. They were all three neutral ones whose filled level lay within 0.3 eV of the conduction edge, three of 13 from there to 0.7, and seven of nine at +1 within 0.6, but none of 13 deeper forms. With electrons kept at the defect, 39 levels moved by 0.05 eV (root mean square; 4% of that gap), and 81 formation energies by 0.06, but 20 others, in which more than five atoms move over 0.5 Å, by 0.18 (15%). At the same structures, 16 r²SCAN levels differed in VASP by 0.04 eV, and 40 formation energies by 0.07 (root mean squares; 3 and 5% of the gap). From each method's conduction edge, 29 levels lay on average 0.57 eV higher in r²SCAN than in the RPA with G₀W₀'s edge, and 0.40 higher in HSE06 (19 and 14% of G₀W₀'s gap). DD-PBE0's and HISS's differed from the RPA's by 2 and 5% of it (root mean squares), though their gaps are 17% wider. Those tests were made before the hydroxyl was searched at −1. With about twice the starts its energy stayed within 0.05 eV at 17 of 24 sites, fell at six, by up to 0.3 eV (about 25% of r²SCAN's gap), and rose at one, by 0.4. A site then also starts from the whole cell's other minima, which lowered about one in eight, by a median of 0.3 eV and up to 1.2. Others may be missed by as much. In cells eight times as large, 20 forms with two electrons trapped beside one H were relaxed again too. Five of the nine whose filled level lay over r²SCAN's conduction edge or within 0.3 eV of it gave them to the band, but none of 11 deeper ones. With their electrons kept, their levels moved by 0.05 eV (root mean square; 3% of r²SCAN's gap). With the hydroxyl, 13 r²SCAN levels differed in VASP by 0.02 eV (2% of the gap), and 11 lay on average 0.57 eV over the RPA's, HSE06's 0.36 over, DD-PBE0's 0.04 under and HISS's 0.06 over (19, 12, 1 and 2% of G₀W₀'s gap). The correction for images puts its whole charge at the H, which by a model of two point charges lowers its level by about 0.02 eV.", "lab_check": "We found no measured thermodynamic level or formation energy of this defect in an amorphous film, so those and their trends with composition are unchecked. r²SCAN and HSE06 make H a shallow donor in crystalline ZnO, In₂O₃ and β-Ga₂O₃, as H or muonium is observed to be, while DD-PBE0 and HISS put its (+1/−1) level 0.3 eV under β-Ga₂O₃'s conduction edge. In dense amorphous InGaZnO₄ each method makes the lowest H⁺ stabler than the lowest H⁻ up to the conduction edge, in all eight cells, and in HSE06 no neutral atom was stable at any of 58 sites, as measured carriers and muons imply. A hydroxyl beside two trapped electrons, which was searched after that check, is stabler than the cell's lowest H⁺ at the edge in one of them in DD-PBE0 and HISS, and in none in r²SCAN or HSE06. With no bar set, H⁻'s filled level there (at the 50 or so sites where it stood out from the valence band) was on average 27% shallower in HSE06 than a measured state that grows with H but may be OH's, and 3 to 6% deeper in HISS and DD-PBE0. Five of hydrogen's harmonic wavenumbers in crystalline ZnO and In₂O₃ were 5.3% from measured ones in r²SCAN (root mean square, with the stretches' anharmonicity taken out), which just misses our bar of 5%. HSE06's gap of amorphous InGaZnO₄ is 21% under measured ones, and DD-PBE0's and HISS's are 8 to 9% over.", "cell": {"atoms": "Ga72 O108", "side_Å": 12.91, "film's_density_g/cm³": 5.26}, "site": "cell 6, site 112, an O that was chosen at random, apart from its cell's others", "cell's_gap_eV": {"r²SCAN": 2.29, "HSE06": 3.44, "DD-PBE0": 4.73, "HISS": 4.48, "HSE06, relaxed": 3.45}, "calculated_static_permittivity_in_the_correction": 11.1, "charges": [{"charge": "+1", "starting_structures": "62, of which 12 went to another place or bonding", "hydrogen_is": "a hydroxyl", "hydrogen": [{"nearest_O_Å": 0.967, "next_O_Å": 2.06, "between_those_O_Å": 2.52, "nearest_O's_metals": "Ga at 1.87 Å (4 O), Ga at 1.98 Å (5 O)", "Bader_charge_e": 0.6}], "from_the_chosen_site_Å": 2.98, "film's_change": {"furthest_move": "O by 0.58 Å", "move_over_0.5_Å": "1 O and 1 Ga", "bonds_broken": "4 Ga–O", "bonds_made": "1 Ga–O"}, "atoms_within_3.5_Å_xyz": "H 0.00 0.00 0.00; O 0.85 0.36 -0.28; O -1.30 0.24 -1.58; Ga 0.58 0.63 -2.22; Ga 1.95 0.77 1.17; O -1.77 0.67 1.94; Ga -2.16 1.64 -0.73; O -1.04 2.61 0.39; O -1.28 -2.47 0.81; O 2.19 -1.01 1.78; Ga -1.79 -1.25 2.06; O 1.03 1.47 2.53; O 1.35 -2.80 -0.38; O 1.18 -1.06 -2.75; Ga -0.72 2.22 2.37; Ga 0.47 -2.62 -2.02; Ga 2.82 -1.95 0.30", "H's_wavenumbers_cm⁻¹": [3712, 1036, 604], "formation_energy_eV": {"r²SCAN": -0.21, "HSE06": -0.05, "DD-PBE0": 0.41, "HISS": 0.07, "HSE06, relaxed": 0.02}, "of_which_the_images'_correction_in_r²SCAN_eV": 0.13, "to_add_for_a_free_energy_eV": {"for its H, against 0.05 bar of H₂": {"100 °C": 0.45}}}, {"charge": "0", "searched_without": "any start from the hydroxyl beside trapped electrons, which with one electron may be a form too, and the lowest", "starting_structures": "3, of which 3 gave electrons to the conduction band", "no_form": "r²SCAN found none here, and the hybrids weren't tried."}, {"charge": "−1", "searched_as": "H⁻ on metal", "starting_structures": "45, of which 9 went to another place or bonding and 2 gave electrons to the conduction band", "hydrogen_is": "H on metal", "hydrogen": [{"nearest_O_Å": 2.503, "its_metals": "Ga at 1.57 Å (4 O)", "Bader_charge_e": -0.43}], "from_the_chosen_site_Å": 2.4, "film's_change": {"furthest_move": "O by 1.53 Å", "move_over_0.5_Å": "3 O and 1 Ga", "bonds_broken": "3 Ga–O", "bonds_made": "2 Ga–O"}, "atoms_within_3.5_Å_xyz": "H 0.00 0.00 0.00; Ga -1.07 -0.58 0.99; Ga 2.15 1.17 0.41; O -0.89 0.64 -2.25; O -1.00 -2.42 0.31; O 1.54 1.78 -1.21; O -1.49 1.26 1.79; O 2.50 -0.62 1.01; O -0.13 -0.91 2.62; O 1.39 1.84 1.88; Ga -1.76 1.99 -1.37; O -0.78 2.94 -0.14; O -2.97 -0.53 0.99; Ga 1.01 1.04 -2.84; O 1.78 -2.51 -1.02; Ga -0.32 2.67 1.83; Ga 1.57 -1.56 2.39", "H's_wavenumbers_cm⁻¹": [1865, 783, 666], "highest_filled_Kohn–Sham_level_with_over_8%_on_H,_where_near_or_over_the_valence_edge_eV": {"r²SCAN": -1.93, "HSE06": -2.95, "DD-PBE0": -4.2, "HISS": -3.87, "HSE06, relaxed": -2.96}, "formation_energy_eV": {"r²SCAN": 0.53, "HSE06": 0.19, "DD-PBE0": -0.46, "HISS": -0.53, "HSE06, relaxed": 0.19}, "of_which_the_images'_correction_in_r²SCAN_eV": 0.11, "to_add_for_a_free_energy_eV": {"for its H, against 0.05 bar of H₂": {"100 °C": 0.32}}}, {"charge": "−1", "searched_as": "a hydroxyl beside two trapped electrons", "starting_structures": "87, of which 24 went to another place or bonding, 1 gave electrons to the conduction band and 5 trapped their charge elsewhere in the film. The structure given was relaxed from a minimum of another search in this cell", "hydrogen_is": "a hydroxyl", "hydrogen": [{"nearest_O_Å": 0.965, "next_O_Å": 2.15, "between_those_O_Å": 2.56, "nearest_O's_metals": "Ga at 1.89 Å (5 O), Ga at 1.97 Å (3 O)", "Bader_charge_e": 0.59}], "trapped_electrons": {"of_the_highest_filled_level": "Ga with 3 O has 27% (and gains 0.70 e), Ga with 4 O has 18% (and gains 0.46 e)", "closest_of_those_metals": "Ga–Ga at 2.41 Å, against 2.77 in the perfect film"}, "from_the_chosen_site_Å": 3.22, "film's_change": {"furthest_move": "O by 1.39 Å", "move_over_0.5_Å": "3 O and 1 Ga", "bonds_broken": "3 Ga–O", "bonds_made": "2 Ga–O"}, "atoms_within_3.5_Å_xyz": "H 0.00 0.00 0.00; O 0.83 0.31 -0.38; O -1.32 -0.09 -1.70; Ga 0.59 0.34 -2.26; O -1.19 2.12 0.22; Ga 2.24 0.37 0.99; O -1.87 0.22 1.91; O 1.06 0.95 2.34; Ga -2.36 1.19 -0.86; Ga -0.70 1.69 2.15; O 1.29 -2.34 1.60; O -1.39 -2.80 0.71; Ga 2.74 -1.91 0.39; O 1.19 -1.32 -2.89; Ga -2.04 -1.81 2.13", "H's_wavenumbers_cm⁻¹": [3748, 1037, 567], "trapped_electrons'_Kohn–Sham_level_eV": {"r²SCAN": -1.05, "HSE06": -1.78, "DD-PBE0": -2.91, "HISS": -2.41}, "formation_energy_eV": {"r²SCAN": 0.44, "HSE06": 0.2, "DD-PBE0": -0.35, "HISS": -0.16}, "of_which_the_images'_correction_in_r²SCAN_eV": 0.14, "to_add_for_a_free_energy_eV": {"for its H, against 0.05 bar of H₂": {"100 °C": 0.45}}, "relaxed_at_+1,_in_r²SCAN_at_the_lower_cutoff": {"over_the_form_given_at_+1_eV": 0.03, "film's_furthest_atom_from_its_first_place_Å": 0.57}}], "level_(+1/−1)_from_the_conduction_edge_eV": {"r²SCAN": 0.33, "HSE06": 0.12, "DD-PBE0": -0.43, "HISS": -0.3}, "that_level_with_each_form_at_−1_eV": {"searched as H⁻ on metal": {"r²SCAN": 0.37, "HSE06": 0.12, "DD-PBE0": -0.43, "HISS": -0.3, "HSE06, relaxed": 0.08}, "searched as a hydroxyl beside two trapped electrons": {"r²SCAN": 0.33, "HSE06": 0.12, "DD-PBE0": -0.38, "HISS": -0.12}}, "stable_charge_at_the_conduction_edge,_before_any_hop": {"r²SCAN": "+1", "HSE06": "+1", "DD-PBE0": "−1", "HISS": "−1"}, "those_methods_agree_on_it": false, "notes": ["In the first form at −1, the film doesn't go back once the defect is undone, but in r²SCAN stays 0.07 eV over where it began.", "In the second form at −1, relaxing in HSE06 led to another structure, with a move of 1.7 Å, so that has no value."], "note_on_the_runs": "A run of rough relaxations has up to four, with the time of all and the steps of the longest.", "run_times": ["rough r²SCAN relaxations of a search, in our DFT code, 36 runs (180 to 181 atoms): 62 to 825 s each on 8 vCPUs (AMD EPYC, Intel Xeon).", "relaxations with a learned potential, and not DFT, 2 runs (181 atoms): 7 to 9 s each on one shared H100.", "r²SCAN relaxation and single point, in our DFT code, 6 runs (180 to 181 atoms): 245 to 580 s each on 8 vCPUs (AMD EPYC, AMD EPYC 9755, Intel Xeon).", "single points in HSE06, DD-PBE0, HISS, with the search for lower states, in our DFT code, 3 runs (180 to 181 atoms): 35 to 54 s each on one H200.", "HSE06 relaxation and single point, in our DFT code, 3 runs (180 to 181 atoms): 25 to 27 s each on one H200.", "r²SCAN force constants by finite differences, in our DFT code, 3 runs (181 atoms): 237 to 940 s each on 8 vCPUs (AMD EPYC, AMD EPYC 9755).", "the molecule H₂ in each method, in our DFT code (2 atoms): 47 s on one H200.", "rough r²SCAN relaxations of a search, in our DFT code, 25 runs (180 to 181 atoms): 224 to 2,610 s each on 4 vCPUs (AMD EPYC, AMD EPYC 9755, Intel Xeon).", "single points in HSE06, DD-PBE0, HISS, with the search for lower states, in our DFT code (181 atoms): 39 s on one H100.", "HSE06 relaxation and single point, in our DFT code (181 atoms): 29 s on one H100.", "single points in r²SCAN, HSE06, DD-PBE0, HISS, with the search for lower states, in our DFT code (180 atoms): 147 s on one H200.", "single points in HSE06, with the search for lower states, in our DFT code (180 atoms): 38 s on one H200."]}